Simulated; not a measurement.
{"formula": "Y5Ni2Al3", "space_group": "Cmcm", "property": "optical response and colour of a metal", "method": {"name": "r²SCAN", "program": "dft", "known_error": "In our tests on 21 metals, its reflectance near 633 nm missed the measured one by 4 percentage points in the median, but by 19 to 28 in copper, TiN and AuAl₂, and in an earlier test by 38 in VN."}, "notes": ["The spectrum is that of independent particles, without local fields or spin–orbit coupling. The free electrons' damping isn't calculated, but taken as 0.1 eV. The transitions between bands are smeared by 0.1 eV, and their lifetimes, which would smooth peaks and dips, are left out.", "A reflectance is a flat surface's at normal incidence, and the colour is that of its mirror reflection in daylight. They and ε are means over polarisations. The film is free-standing and has that mean ε, and the sunlight is AM1.5G. The sphere is far smaller than the wavelength, and a value for a range is a mean over photon energy.", "The lowest plasmon is taken as the first energy at which ε₁ rises through zero with an ε₂ under 2, or under 5 if that zero is sharp. The strongest peak of energy loss can lie far higher. Over 8 eV ε₁ often grazes zero, so the plasmon can be many eV wide, and another zero could have counted. Its energy hasn't been tested against measurement."], "values": {"unscreened_plasma_energy_of_free_electrons_eV": 2.0, "least_unscreened_plasma_energy_over_polarisations_eV": 1.63, "polarisation_of_plasmon_and_onset": "along c", "lowest_plasmon_eV": 13.15, "interband_onset_eV": null, "reflectance_percent": {"450 nm": 46, "550 nm": 52, "633 nm": 52, "650 nm": 53}, "permittivity_at_633_nm": {"ε1": -1.6, "ε2": 17}, "interband_ε2": {"0.5 eV": 61, "0.75 eV": 50, "1 eV": 34, "1.25 eV": 30, "1.5 eV": 21, "2 eV": 16, "3 eV": 11, "5 eV": 5.5}, "plasmonic_quality_−ε1/ε2_at_633_nm": 0.09, "colour_CIELAB": {"L*": 77, "a*": 0, "b*": 5, "C*": 5}, "sunlight_absorbed_by_an_opaque_piece_percent": 44, "daylight_through_a_10_nm_film_percent": 29, "width_of_hyperbolic_range_eV": 0.0, "absorption_of_a_small_sphere_in_water_um2_per_um3": {"400 to 700 nm": 19, "700 to 1350 nm": 6.1}, "mean_interband_ε2_from_800_to_2500_nm": 37}, "structure": {"cell": {"a": 13.583, "b": 6.643, "c": 10.11}, "sites": [["Y", "4c", 0, 0.1141, 0.25], ["Y", "8e", 0.3765, 0, 0], ["Y", "8g", 0.2199, 0.7714, 0.25], ["Ni", "8f", 0, 0.1743, 0.5583], ["Al", "4c", 0, 0.6115, 0.25], ["Al", "8e", 0.1506, 0, 0]], "relaxed_in": "r²SCAN", "starting_structure": "a guess, made by putting other elements into another crystal's structure, and relaxing or resizing it with learned potentials"}, "ground_state": {"method": "r²SCAN", "program": "dft", "energy_above_hull_meV_per_atom": 21, "magnetic_order": "none"}, "notes_on_the_results": {"notes": ["The free electrons' plasma energy is 2.00 eV (2.1 along a, 1.6 along b and 2.2 along c). The plasmon is given for light polarised along c, where the crystal conducts best. That polarisation's ε₁ first rises through zero at 1.87 eV, but with an ε₂ of 14 that is too damped to count as a plasmon. The lowest zero that is sharp, or has little loss, is the plasmon at 13.15 eV.", "For light polarised along c, the ε₂ of the transitions between bands is already over 1 at 0.3 eV, the lowest energy that is looked at, so no onset is given. A clear window, in which it stays under 1 just above the plasmon, is looked for only where the plasmon lies under 5 eV.", "At 633 nm, by axis, ε is −3.9 + 17i along a, −1.6 + 19i along b and 0.79 + 14i along c. Depending on the polarisation, it reflects 56% along a, 54% along b and 47% along c, a contrast of 9 points.", "The absorption of a small sphere of it in water has no strong, clear peak between 0.5 and 5 eV, but rises to 82 μm² per μm³ by 5 eV. The sphere's plasmon needs ε₁ near −3.5 and a small ε₂.", "From 0.3 eV, the lowest energy that is looked at, to 1.20 eV, ε₁ is negative for one polarisation and positive for another, and that is the widest of several such stretches. But to count as hyperbolic it has to be larger in size than ε₂ in both, and no such range is 0.05 eV wide. Within that stretch it comes nearest at 0.55 eV, where ε is 3.8 + 53i along a, 33 + 63i along b and −33 + 61i along c."]}, "run_times": {"this_property": ["r²SCAN single point with independent-particle optics (20 atoms, 160 k-points, 80-point k-mesh for the optics, 300 bands, k·p interpolation between the k-points): 79 s on 16 vCPUs (AMD EPYC)."]}}